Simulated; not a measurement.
{"formula": "CaNi6Sn6", "space_group": "Immm", "property": "orbital make-up of the electronic states", "method": {"name": "r²SCAN, with Löwdin's projections of the states", "program": "our DFT code", "known_error": "In our tests on 61 crystals, our DFT code and VASP agreed within 0.05 eV on a centre and 1 point on a share nine times in ten, but another choice of orbitals often changes a share by 10 to 60% of itself, and typically moves a centre by 0.1 eV, or by 0.3 for an early metal's d and 0.7 for a metal's p."}, "notes": ["Our DFT code projects the states on free atoms' orbitals, made orthogonal by Löwdin's method, and our own script averages over energy, so counts and shares are approximate.", "A shell's centre is the mean energy of the middle 80% of its filled states, over all its element's atoms, and its marks are the means around their 10% and 90% points. Its count includes its share of the bonds, so a formally empty shell has one too.", "Energies are from the Fermi level, and states are counted down to −12 eV, or −17 for Sn 5s and Sn 5p. A shell may have gaps between its marks, so its centre is a mean and needn't be a level. Weight in a distant band can pull a mark far out, and the centre too.", "Densities of states are of both spins, and are converged to about 5%, except beside narrow peaks and in dips. Those at the Fermi level are averaged over about 0.1 eV, so beside a steep edge they take in its tail.", "The rest of the states lies in shells that aren't named, such as most elements' outer s, or in no orbital, as between the atoms. Most metals' empty p shells aren't projected on, so their neighbours' counts and shares take in part of that weight.", "The empty d shell of Ca is projected on for the shares, and not for the counts.", "The d shell of Ca is wide enough to take in part of the neighbours' states, so its weight at the Fermi level can be too high.", "These states are calculated without spin–orbit coupling, which would split Sn 5p."], "structure": {"cell": {"a": 5.39, "b": 8.594, "c": 9.288}, "sites": [["Ca", "2a", 0, 0, 0], ["Ni", "4h", 0, 0.2492, 0.5], ["Ni", "8k", 0.25, 0.25, 0.25], ["Sn", "4g", 0, 0.3358, 0], ["Sn", "4i", 0, 0, 0.3358], ["Sn", "4j", 0.5, 0, 0.1689]], "relaxed_in": "r²SCAN", "starting_structure": "a calculated one from the Alexandria database"}, "values": {"filled_shells": {"Ni 3d": {"electrons_per_atom": 9.0, "centre_eV": -1.9, "lower_mark_eV": -3.3, "upper_mark_eV": -0.8}, "Sn 5s": {"electrons_per_atom": 1.5, "centre_eV": -7.91, "lower_mark_eV": -10.8, "upper_mark_eV": -3.4}, "Sn 5p": {"electrons_per_atom": 2.9, "centre_eV": -3.81, "lower_mark_eV": -8.1, "upper_mark_eV": -1.1}}, "states_at_the_fermi_level_per_eV_per_atom": 0.59, "mean_states_per_eV_per_atom_in_ranges_from_the_fermi_level": {"−1.5 to 0 eV": 1.2, "−0.3 to 0 eV": 0.58, "0 to 0.3 eV": 0.44, "0 to 1.5 eV": 0.35}, "shares_at_the_fermi_level_percent": {"Ni 3d": 57, "Sn 5p": 26, "Ca 3d": 8, "Sn 5s": 6, "the rest": 3}, "states_at_the_fermi_level_per_eV_per_atom_of_its_element": {"Ca 3d": 0.59, "Ni 3d": 0.73, "Sn 5s": 0.079, "Sn 5p": 0.33}}, "ground_state": {"method": "r²SCAN", "program": "our DFT code", "energy_above_hull_meV_per_atom": 73, "magnetic_order": "none"}, "notes_on_the_results": {"notes": ["Within 1.5 eV of the Fermi level the density of states, per eV and atom and averaged over about 0.1 eV, is highest (2.89) at −1.30 eV. It stays above half of that from −1.78 to −0.98 eV, which reaches beyond those 1.5 eV. Within 1.5 eV of the Fermi level it is lowest (0.29) at +0.75 eV."]}, "run_times": {"this_property": ["Our DFT code, r²SCAN single point with density of states, 2 runs (13 atoms, 8×8×8 k-mesh, 14×14×14 k-mesh for the density of states): 1.8 to 2.1 min each on 16 vCPUs (Intel Xeon).", "Of these, the runs added for the analysis of the shells (methods run: r²SCAN) used 34 vCPU-minutes.", "Of these, the runs added for the analysis of the Fermi level (methods run: r²SCAN) used 29 vCPU-minutes.", "A calculation may also rest on runs that weren't added for it."]}}